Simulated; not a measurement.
{"formula": "Ti", "space_group": "P6_3/mmc", "property": "electric field gradients and quadrupole couplings", "method": {"name": "r²SCAN", "program": "dft", "known_error": "In our tests on 74 crystals, none a known magnet or with a U, 83 quadrupole couplings lay typically 10% from the measured ones, but small ones can be far off, and in four salts with nearly degenerate d orbitals Fe's Mössbauer splittings were mostly 1.6 to 3 times too large."}, "notes": ["The gradients are for atoms at rest. Vzz is the tensor's principal value of largest size. A coupling is the size of eQVzz/h, for the isotope's tabulated quadrupole moment Q (Stone, IAEA, INDC(NDS)-0833, 2021). A site's number counts its element's sites in the structure's order.", "The gradients are those of the magnetic state, whose order, uneven filling of the orbitals or slight distortion can give a site a gradient or an asymmetry that the structure's symmetry forbids. Where it makes a site's atoms differ, the largest is given. An NQR line leaves out the hyperfine field of that order, which would split it.", "The remaining notes are on the crystal's structure and ground state.", "A crystal with this formula and space group has been made, but this one began from another, predicted structure, and needn't have the same arrangement of atoms."], "caution": "The crystal's structure or ground state is in some doubt; see the notes after the results.", "values": {"sites": {"Ti1": {"Vzz_1e21_V_per_m2": 1.8, "asymmetry": 0.0, "Vzz_axis": "along c", "isotope": "49Ti", "quadrupole_coupling_size_MHz": 10.8, "highest_NQR_line_MHz": 2.31}, "Ti2": {"Vzz_1e21_V_per_m2": 0.94, "asymmetry": 0.0, "Vzz_axis": "along c", "isotope": "49Ti", "quadrupole_coupling_size_MHz": 5.61, "highest_NQR_line_MHz": 1.2}}}, "structure": {"cell": {"a": 2.93, "c": 9.382}, "sites": [["Ti", "2a", 0, 0, 0], ["Ti", "2c", "1/3", "2/3", 0.25]], "relaxed_in": "r²SCAN", "starting_structure": "a calculated one from the Alexandria database"}, "ground_state": {"method": "r²SCAN", "program": "dft", "energy_above_hull_meV_per_atom": 68, "magnetic_order": "ferrimagnetic", "kind_of_order_is_decided_in_this_method": false}, "notes_on_the_results": {"notes": ["The remaining notes are on the crystal's structure and ground state.", "The crystal lies 68 meV per atom above another structure of this formula, one from the Materials Project in space group P6/mmm.", "The magnetic order is undecided, since the lowest states are too close to rank with confidence. DFT often gives a metal weak moments that the real one lacks, so this one's may not be real."]}, "run_times": {"this_property": ["r²SCAN single point with electric field gradients, 2 runs (4 atoms, spin-polarised): 24 s (7,056 k-points) and 68 s (17,328 k-points) on 16 vCPUs (AMD EPYC)."]}}